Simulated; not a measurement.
{"formula": "Ca2Pt4Ge3Bi", "space_group": "P-4m2", "property": "plasma frequency and Fermi velocity", "method": {"name": "r²SCAN", "program": "The DFT code and BoltzTraP2 26.3.1", "known_error": "In our tests on 28 metals, its plasma frequencies missed the measured ones by 13% in the median and were mostly too high, most of all in the magnets Fe and FeSn, at 1.7 and 2.6 times the measured."}, "notes": ["BoltzTraP2 interpolated the bands from 654 irreducible k-points. The sums over the Fermi surface are at 300 K, without spin–orbit coupling. The plasma frequency is Drude's, unscreened. All electrons are taken to have one mean free path λ, which isn't calculated. Correlations that make electrons heavier are left out."], "structure": {"cell": {"a": 4.366, "c": 10.634}, "sites": [["Ca", "2g", 0, 0.5, 0.2352], ["Pt", "1a", 0, 0, 0], ["Pt", "1b", 0.5, 0.5, 0], ["Pt", "2g", 0, 0.5, 0.655], ["Ge", "1c", 0.5, 0.5, 0.5], ["Ge", "2g", 0, 0.5, 0.881], ["Bi", "1d", 0, 0, 0.5]], "relaxed_in": "r²SCAN", "starting_structure": "a calculated one from the Alexandria database"}, "values": {"plasma_frequency_eV": 5.02, "rms_fermi_velocity_1e5_m_per_s": 6.77, "resistivity_times_mean_free_path_1e-16_ohm_m2": 13.7, "lowest_plasma_frequency_eV": 3.61, "highest_plasma_frequency_eV": 5.59, "resistivity_times_mean_free_path_along_best_axis_1e-16_ohm_m2": 10.6, "resistivity_times_mean_free_path_along_worst_axis_1e-16_ohm_m2": 33.3}, "ground_state": {"method": "r²SCAN", "program": "dft", "energy_above_hull_meV_per_atom": 88, "magnetic_order": "none"}, "notes_on_the_results": {"notes": ["The plasma frequency is 5.59 eV in the ab plane and 3.61 along c, with a root mean square of 5.02. On their own k-mesh, these sums have 0.43 states per eV and atom at the Fermi level.", "The resistivity times λ is 10.6 × 10⁻¹⁶ Ω m² in the ab plane and 33.3 along c, with a harmonic mean of 13.7."]}, "run_times": {"this_property": ["r²SCAN single point with band energies (10 atoms, 256 k-points, bands at 50 k-points): 63 s on 4 vCPUs (Intel Xeon).", "r²SCAN single point with band energies, 6 runs (10 atoms, 256 k-points): from 23 s (bands at 105 k-points) to 64 s (bands at 320 k-points) on 16 vCPUs, summing to 4.4 min.", "BoltzTraP2, band interpolation and Boltzmann transport, 4 runs (10 atoms): from 6 s (6 bands, 50 irreducible k-points) to 10 s (7 bands, 654 irreducible k-points) on 4 vCPUs (AMD EPYC), summing to 31 s.", "Together these used 77 vCPU-minutes."]}}